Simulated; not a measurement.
{"formula": "Ni3MnSe4", "space_group": "P-43m", "property": "band gap", "method": {"name": "HSE06, without phonons or spin–orbit coupling", "program": "dft", "known_error": "In our tests HSE06 left no gap in two magnets that are measured to have one of about 1 eV or more."}, "notes": ["The calculation keeps the crystal's symmetry, so it could miss a gap that needs orbitals or charges to order, or atoms to pair.", "The remaining notes are on the crystal's structure and ground state.", "Without a U, r²SCAN can turn an insulating sulfide or selenide with moments into a metal, as r²SCAN did GaV₄S₈ in our tests, though most such metals had no gap in HSE06 either.", "r²SCAN can give a metal moments that are too large, or that the real one lacks, and can choose the wrong order."], "caution": "Some of these results are doubtful; see the notes after them.", "structure": {"cell": {"a": 5.371}, "sites": [["Ni", "3c", 0, 0.5, 0.5], ["Mn", "1b", 0.5, 0.5, 0.5], ["Se", "4e", 0.2444, 0.2444, 0.2444]], "relaxed_in": "r²SCAN", "starting_structure": "a calculated one from the Open Quantum Materials Database"}, "values": {"band_gap_eV": 0.0}, "ground_state": {"method": "r²SCAN", "program": "dft", "energy_above_hull_meV_per_atom": 106, "band_gap_eV": 0.0, "magnetic_order": "antiferromagnetic"}, "notes_on_the_results": {"notes": ["HSE06's state is the lower of two that were found with the d or f orbitals filled differently, by 11 meV per atom.", "The moments change markedly in HSE06: one on Ni is 0.82 μB, against 0.00 μB in r²SCAN.", "The remaining notes are on the crystal's structure and ground state.", "In its magnetic order, a distortion strains the crystal by up to 1.3%, which is averaged out in the structure that is given."]}, "run_times": {"this_property": ["HSE06 single point with band energies, 2 runs (16 atoms, 75 k-points, bands at 9 k-points, spin-polarised): 1.8 to 3.1 min each on 32 vCPUs.", "PBEsol+U single point, 2 runs (16 atoms, 8 k-points, spin-polarised): 12 to 15 s each on 4 vCPUs (AMD EPYC).", "PBEsol+U search for the lowest filling of the orbitals (16 atoms, 8 k-points, spin-polarised, light settings): 3.3 min on 4 vCPUs (AMD EPYC).", "Together these used 2.9 vCPU-hours."]}}